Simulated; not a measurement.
{"formula": "LaTa7O19", "space_group": "P-6c2", "property": "piezoelectric response", "method": {"name": "r²SCAN, from the Berry phases and stresses of strained cells, the Born charges and the vibrations at Γ, at 0 K", "program": "dft", "known_error": "In our tests of r²SCAN on three crystals like wurtzite, d₃₃ was 2 to 20% from the measured one, and a soft crystal's coefficients, or those whose electrons' and atoms' parts largely cancel, can be much further off."}, "notes": ["The coefficients are the independent ones of one domain, in Voigt's notation, with x along a and y in the plane of a and b. e is for a held strain, and d for a free crystal.", "The values leave out spin–orbit coupling.", "The remaining notes are on the crystal's structure and ground state.", "In a wide-gap oxide of Ti, V, Nb, Ta, Mo or W, the gap in r²SCAN is typically 0 to 15% below the measured edge of absorption, by our tests.", "With spin–orbit coupling a gap in r²SCAN is usually too narrow, so it needn't be nearer the real one than the gap without."], "caution": "Some of these results are doubtful; see the notes after them.", "values": {"largest_longitudinal_e_C_per_m2": null, "largest_longitudinal_d_pC_per_N": null, "largest_shear_d_pC_per_N": null, "size_of_hydrostatic_d_pC_per_N": null, "largest_longitudinal_g_mV_m_per_N": null, "largest_thickness_coupling_k2_percent": null, "largest_shear_thickness_coupling_k2_percent": null, "largest_clamped_film_e31f_C_per_m2": null, "largest_harvesting_figure_GPa": null, "e_C_per_m2": null, "d_pC_per_N": null}, "structure": {"cell": {"a": 6.243, "c": 20.03}, "sites": [["La", "2a", 0, 0, 0], ["Ta", "2c", "1/3", "2/3", 0], ["Ta", "12l", 0.0265, 0.3351, 0.1563], ["O", "4g", 0, 0, 0.1327], ["O", "4h", "1/3", "2/3", 0.1681], ["O", "6k", 0.0425, 0.2905, 0.25], ["O", "12l", 0.0977, 0.3888, 0.0575], ["O", "12l", 0.4206, 0.0877, 0.6538]], "relaxed_in": "r²SCAN", "starting_structure": "a calculated one from the Materials Project"}, "ground_state": {"method": "r²SCAN", "program": "dft", "energy_above_hull_meV_per_atom": 0, "magnetic_order": "none"}, "notes_on_the_results": {"notes": ["The numbers that follow are only as calculated, and are too unsure to count as results. With the atoms free, the lowest eigenvalue of the elastic constants, which counts a shear's constant twice, is 0.6 GPa. That rests on the vibration at 151 cm⁻¹, a small error in which would change it greatly, so the calculation can't tell whether the crystal is mechanically stable.", "Piezoelectric stress coefficient, with x along a and y in the plane of a and b: e₂₂ = −0.01 C/m². Strain coefficient, for a free crystal, as calculated but too unsure to count: d₂₂ = −25.1 pC/N.", "Elastic constants, with the atoms free and no field: C₁₁ = 245, C₁₂ = 244, C₁₃ = 103, C₃₃ = 424 and C₄₄ = 81.1 GPa.", "The longitudinal e is largest in size along the lattice's [1 −1 0], at −0.01 C/m². Of that, −0.01 comes from the electrons with the atoms held, and 0.00 from the atoms' shifts.", "A plate's most nearly longitudinal thickness vibration has a coupling k² of under 0.1%, however the plate is cut. A shear thickness vibration's k² is up to 0.2%, with the normal along a.", "A clamped film's transverse coefficient e₃₁,f is too unsure to count as a result, since a small error in the forces would change it by more than a quarter.", "The strain coefficients d are too unsure to count one by one, since together they would change by more than a quarter with C₁₁, C₂₂, … C₆₆ each 1 GPa stiffer and the vibrations stiffer by their likely error. Most of that change comes from the elastic constants. So stiffened, the largest longitudinal d would be 2.3 pC/N, a plate's largest voltage coefficient g would be 7.7 mV m/N and the largest shear coefficient would be 4.4 pC/N. The crystal isn't polar, so an equal pressure on all sides gives no polarisation.", "No total e here reaches 0.1 C/m², and two programs' values can differ by 0.02 C/m², so e and the figures that follow from it are rough.", "Those oversensitive figures came out as follows: e₃₁,f 0.12 C/m², e₃₁,f²/ε 0.1 GPa, the largest longitudinal d 25.1 pC/N, a plate's largest g 83.0 mV m/N and the largest shear coefficient 50.1 pC/N.", "The remaining notes are on the crystal's structure and ground state.", "The ground state's band edges weren't searched for again with spin–orbit coupling, so its gap with that may be too wide."]}, "run_times": {"this_property": ["r²SCAN DFPT Γ-point phonons, permittivity and Born charges with their ground state (54 atoms, 32 k-points, 32-point k-mesh for the field's response in a reduced basis): 1.7 h on 16 vCPUs (AMD EPYC).", "r²SCAN single point with Berry-phase polarisation, 3 runs (54 atoms, 32 k-points): 3.4 to 8.5 min each on 4 vCPUs (AMD EPYC), summing to 15 min.", "r²SCAN single point with Berry-phase polarisation, 2 runs (54 atoms, 32 k-points): 83 s to 1.7 min each on 16 vCPUs (AMD EPYC).", "Together these used 29 vCPU-hours."]}}